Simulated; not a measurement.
{"formula": "Cu2CdSnTe3Se", "space_group": "Cm", "property": "Bader charges", "method": {"name": "r²SCAN+rVV10, with Bader's analysis of the density", "program": "our DFT code", "known_error": "In our tests on over 100 crystals, our DFT code's and VASP's mean charges of an element differed by 0.01 e in the median, and by about 0.3 e at most, in perchlorates, where our DFT code's match a calculation with all the electrons."}, "notes": ["A Bader charge is not an oxidation state: in a salt it's usually smaller, and in an alloy it also counts how the atoms share the space.", "Our own script averages the atoms' charges, and gives any maximum of the density on a bond between two like atoms of a non-metal or metalloid to those atoms.", "The values leave out spin–orbit coupling.", "The remaining notes are on the crystal's structure and ground state.", "r²SCAN+rVV10 puts Cu's and Ag's filled d levels too high, so such a compound's gap is typically 0.6 to 1.1 eV too narrow, and can close.", "With spin–orbit coupling a gap in r²SCAN+rVV10 is usually too narrow, so it needn't be nearer the real one than the gap without."], "values": {"mean_charges_e": {"Cu": 0.27, "Cd": 0.62, "Sn": 0.87, "Te": -0.44, "Se": -0.71}, "mean_basin_volumes_Å3": {"Cu": 16.7, "Cd": 23.5, "Sn": 25.4, "Te": 37.7, "Se": 30.7}}, "structure": {"cell": {"a": 8.645, "b": 8.661, "c": 7.406, "beta": 125.35}, "sites": [["Cu", "4b", 0, 0.2374, 0], ["Cd", "2a", 0.4826, 0, 0.478], ["Sn", "2a", 0.0055, 0, 0.483], ["Te", "2a", 0.6099, 0, 0.2022], ["Te", "4b", 0.1379, 0.2489, 0.7732], ["Se", "2a", 0.1045, 0, 0.2104]], "relaxed_in": "r²SCAN+rVV10", "starting_structure": "a calculated one from the Open Quantum Materials Database"}, "ground_state": {"method": "r²SCAN+rVV10", "program": "our DFT code", "energy_above_hull_meV_per_atom": 25, "magnetic_order": "none"}, "run_times": {"this_property": ["Our DFT code, r²SCAN+rVV10 single point with Bader charges (8 atoms, 180 k-points): 39 s on 4 vCPUs (AMD EPYC)."]}}